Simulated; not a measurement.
{"formula": "GaAsO4", "space_group": "P3_121", "property": "band gap", "method": {"name": "HSE06, without phonons or spin–orbit coupling, but for the values that name the coupling", "program": "dft"}, "structure": {"cell": {"a": 4.999, "c": 11.441}, "sites": [["Ga", "3a", 0.4511, 0, "1/3"], ["As", "3b", 0.4492, 0, "5/6"], ["O", "6c", 0.0801, 0.6826, 0.2835], ["O", "6c", 0.1015, 0.7044, 0.7949]], "relaxed_in": "r²SCAN", "starting_structure": "a measured one from the Crystallography Open Database"}, "values": {"band_gap_eV": 5.41, "gap_type": "indirect", "valence_top_at": "M", "conduction_bottom_at": "Γ", "least_direct_gap_eV": 5.49, "least_direct_gap_at": "Γ", "band_gap_with_spin_orbit_eV": 5.41}, "ground_state": {"method": "r²SCAN", "program": "dft", "energy_above_hull_meV_per_atom": 0, "band_gap_eV": 4.13, "magnetic_order": "none"}, "notes_on_the_results": {"notes": ["Spin–orbit coupling doesn't change the gap in r²SCAN on this structure, and so is taken not to change HSE06's."], "on_the_method": {"known_error": "In our tests on crystals other than halides to which it gave 4 to 6 eV, HSE06 missed 14 measured band gaps by 0.4 eV on average, nearly always too narrow, and 28 edges of absorption by as much, either way."}}, "run_times": {"this_property": ["HSE06 single point (18 atoms, 36 k-points): 32 s on 16 vCPUs (Intel Xeon).", "r²SCAN+SOC single point with band energies (18 atoms, 50 k-points, with a search for the band edges): 5.6 min on 16 vCPUs (AMD EPYC).", "Together these used 98 vCPU-minutes.", "Of these, the runs added for a study of the band edges with spin–orbit coupling used 89 vCPU-minutes."]}}